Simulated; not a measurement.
{"formula": "EuYbSi4N7", "space_group": "P6_3mc", "property": "electric field gradients and quadrupole couplings", "method": {"name": "r²SCAN", "program": "dft", "known_error": "In our tests on 74 crystals, none a known magnet or with a U, 83 quadrupole couplings lay typically 10% from the measured ones, but small ones can be far off, and in four salts with nearly degenerate d orbitals Fe's Mössbauer splittings were mostly 1.6 to 3 times too large."}, "notes": ["The gradients are for atoms at rest. Vzz is the tensor's principal value of largest size. A coupling is the size of eQVzz/h, for the isotope's tabulated quadrupole moment Q (Stone, IAEA, INDC(NDS)-0833, 2021). A site's number counts its element's sites in the structure's order.", "Spin–orbit coupling is left out, which can move the gradients at and beside Eu and Yb. In our tests it moved some heavy elements' by next to nothing, and Bi's in Bi₂Se₃ by over half.", "The remaining notes are on the crystal's structure and ground state.", "r²SCAN can make the volume of a compound of divalent Eu 5% too small. r²SCAN binds trivalent Yb too weakly, by about 0.6 eV for each Yb atom beyond its usual error, and divalent YbCl₂ by 0.4, in our tests against measurement. It also puts Yb's filled 4f levels too high, which narrows the gap of a compound of divalent Yb or closes it.", "r²SCAN can give a metal moments that are too large, or that the real one lacks, and can choose the wrong order."], "caution": "Some of these results are doubtful; see the notes after them.", "structure": {"cell": {"a": 5.978, "c": 9.774}, "sites": [["Eu", "2b", "1/3", "2/3", 0], ["Yb", "2b", "1/3", "2/3", 0.3654], ["Si", "2a", 0, 0, 0.44], ["Si", "6c", 0.1735, 0.8265, 0.6742], ["N", "2a", 0, 0, 0.2497], ["N", "6c", 0.1534, 0.8466, 0.5008], ["N", "6c", 0.4897, 0.5103, 0.7257]], "relaxed_in": "r²SCAN", "starting_structure": "a measured one from the Crystallography Open Database"}, "values": {"sites": {"Eu": {"Vzz_1e21_V_per_m2": null}, "Yb": {"Vzz_1e21_V_per_m2": null}, "Si1": {"Vzz_1e21_V_per_m2": 3.88, "asymmetry": 0.02}, "Si2": {"Vzz_1e21_V_per_m2": 5.51, "asymmetry": 0.21}, "N1": {"Vzz_1e21_V_per_m2": -0.54, "asymmetry": 0.18, "Vzz_axis": "along c (towards a neighbouring Si)", "isotope": "14N", "quadrupole_coupling_size_MHz": 0.266, "highest_NQR_line_MHz": 0.211}, "N2": {"Vzz_1e21_V_per_m2": 2.35, "asymmetry": 0.44, "Vzz_axis": "at 48° to its shortest bond (to Si)", "isotope": "14N", "quadrupole_coupling_size_MHz": 1.16, "highest_NQR_line_MHz": 1.0}, "N3": {"Vzz_1e21_V_per_m2": 3.04, "asymmetry": 0.32, "Vzz_axis": "at right angles to c", "isotope": "14N", "quadrupole_coupling_size_MHz": 1.5, "highest_NQR_line_MHz": 1.25}}}, "ground_state": {"method": "r²SCAN", "program": "dft", "energy_above_hull_meV_per_atom": 0, "magnetic_order": "antiferromagnetic", "kind_of_order_is_decided_in_this_method": false}, "notes_on_the_results": {"notes": ["In 10²¹ V/m², Vzz comes out as −4.74 (asymmetry 0.22) at Eu. That isn't given as a value, since it changes much with the k-points.", "In 10²¹ V/m², Vzz comes out as −5.83 (asymmetry 0.11) at Yb. That isn't given as a value, since the f shell may be partly filled, and this calculation can't be relied on for which of its orbitals are filled.", "At N2, a coarser mesh of k-points changes the gradient by 10%.", "At Si1 and Si2, a coarser mesh of k-points may change the gradient by up to a quarter, or by 0.04 × 10²¹ V/m² where it is small.", "The gradients are those of the magnetic state, whose order, uneven filling of the orbitals or slight distortion can give a site a gradient or an asymmetry that the structure's symmetry forbids. Where it makes a site's atoms differ, the largest is given. Vzz runs from +2.91 to +3.04 at N3 and from −4.74 to −4.44 at Eu. An NQR line leaves out the hyperfine field of that order, which would split it.", "The remaining notes are on the crystal's structure and ground state.", "The magnetic order is undecided, since the lowest states are too close to rank with confidence.", "Its orbitals stay ordered only under a strain of 1.5%, more than they cause, so that was kept, and its energy is a little above its minimum.", "A distortion to a lower symmetry shifts atoms by up to 0.01 Å, which is averaged out in the structure that is given.", "The ground state's Fermi level lies about 0.1 eV below a gap of about 1.8 eV, with 2 holes between them for every 26 atoms. r²SCAN puts europium's filled 4f states too high, which often closes a gap. In that functional the crystal's electrons nearly fill whole bands, so the real one may well be a semiconductor.", "A further run with spin–orbit coupling ended with markedly other moments than the ground state's, which may or may not be the coupling's doing."]}, "run_times": {"this_property": ["r²SCAN single point with electric field gradients, with its SCF unconverged (26 atoms, 384 k-points, spin-polarised): 7.2 min on 16 vCPUs (AMD EPYC).", "r²SCAN single point with electric field gradients (26 atoms, 384 k-points, spin-polarised): 11 min on 32 vCPUs (AMD EPYC).", "r²SCAN single point with electric field gradients (26 atoms, 180 k-points, spin-polarised): 4.3 min on 16 vCPUs (AMD EPYC).", "r²SCAN single point, with its SCF unconverged (26 atoms, 336 k-points, spin-polarised): 7.3 min on 16 vCPUs (AMD EPYC).", "r²SCAN single point (26 atoms, 336 k-points, spin-polarised): 15 min on 32 vCPUs (AMD EPYC).", "Together these used 19 vCPU-hours."]}}